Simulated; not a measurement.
{"formula": "ZrVO4", "space_group": "I4_1/a", "property": "magnetic ground state among collinear orders", "method": {"name": "r²SCAN+U (U = 1 eV on V)", "program": "dft", "known_error": "On oxides and halides with a U in our tests, it told rightly whether a magnet has a net moment or is an antiferromagnet in 158 of 184, missed measured ordered moments by 0.3 μB on average, and gave an order to 10 of 11 that really have none. Its competing phases and elements may have used one too. Put on one zero, their energies agreed within 0.13 meV per atom in nine of ten, but about one magnetic run in fifty ended in another state."}, "notes": ["The moments are spins alone, and a site's is that within a sphere whose radius is about 0.4 of its atom's shortest bond.", "A U can give moments to a compound with one d electron that really has none, as it does the metal SrVO₃, and VO₂, whose ions really pair."], "caution": "Some of these results are doubtful; see the notes after them.", "values": {"magnetic_order": "ferromagnetic", "kind_of_order_is_decided_in_this_method": false, "net_moment_μB_per_formula_unit": 1.0, "magnetisation_T": 0.18, "site_moments_μB": {"V": 0.76}, "list_of_orders": [{"order": "parallel spins", "energy_meV_per_magnetic_atom": 0}, {"order": "spins opposed in 1/4 of the V–V pairs at 3.61 Å, half at 4.93 Å and 3/4 at 6.11 Å", "energy_meV_per_magnetic_atom": 0.8}, {"order": "spins opposed in half of the V–V pairs at 3.61 Å, all at 4.93 Å and half at 6.11 Å", "energy_meV_per_magnetic_atom": 3.1}, {"order": "spins opposed in half of the V–V pairs at 3.61 Å, none at 4.93 Å and half at 6.11 Å", "energy_meV_per_magnetic_atom": 3.5}, {"order": "spins opposed in all of the V–V pairs at 3.61 Å, none at 4.93 Å and all at 6.11 Å", "energy_meV_per_magnetic_atom": 6.5}]}, "structure": {"origin_choice": 2, "cell": {"a": 4.93, "c": 10.532}, "sites": [["Zr", "4a", 0, 0.25, 0.125], ["V", "4b", 0, 0.25, 0.625], ["O", "16f", 0.1773, 0.0194, 0.2927]], "relaxed_in": "r²SCAN+U (U = 1 eV on V)", "starting_structure": "a calculated one from the Alexandria database"}, "ground_state": {"method": "r²SCAN+U", "program": "dft", "energy_above_hull_meV_per_atom": 29}, "notes_on_the_results": {"notes": ["By their coarse meshes of k-points, the list's energies can be several meV off.", "Another structure of this formula, one from Alexandria in space group P2/c, lies 23 meV per atom below the crystal.", "The magnetic order is undecided, since the lowest states are too close to rank with confidence. One of them has opposed spins and no net moment, and the values are for another.", "This is the lowest state found from eight collinear starts. The list's distances and energies, per V, are from rougher runs with fewer k-points, on the structure relaxed from parallel spins. With the full k-points, and relaxed only where that promised a gain, the best other state lies 0.8 meV per V higher. The gap depends on the order: in r²SCAN+U and on the same k-points, another state, with opposed spins and no net moment, has a gap that is 0.26 eV wider. In the rougher runs, an opposed order at +3.1 meV per V has a gap in r²SCAN+U that is 0.43 eV wider than parallel spins'. The list leaves out further states, from +3.6 up.", "The electrons with a U may settle in several states, and this is the lowest that a search found in this cell."]}}